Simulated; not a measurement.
{"formula": "Bi1.917Cr0.083Te3", "space_group": "R-3m", "property": "random alloy", "of": {"alloy": "(Bi1-xCrx)2Te3", "x": 0.042}, "method": {"name": "r²SCAN+rVV10 on a special quasirandom cell of 60 atoms, at 0 K and without the entropy of mixing; the gap is HSE06's without spin–orbit coupling, from that cell's highest filled level to its lowest empty one", "program": "The DFT code, and icet 4.0 for the arrangement", "known_error": "In our tests on 44 magnetic insulators of 3d metals, HSE06 missed the measured gap, mostly an edge of absorption, by 0.7 eV on average, and was usually too wide."}, "notes": ["The gap is that of one small arrangement, whose outermost levels may lie on a few atoms, so it can differ in a larger cell.", "In our tests two codes' mixing energies differed by up to 1.3 meV per atom, which here would be 0.08 eV in the interaction parameter.", "Without a U, r²SCAN's gap in a compound with moments on an open d shell can be several times too narrow, or missing.", "HSE06 can hold up the moments of an open d shell, and open a false gap in a compound that is really a metal, or make a real gap far too wide.", "r²SCAN+rVV10 can choose the wrong magnetic order for an end member, or give one to a crystal that really has none.", "Spin–orbit coupling is left out, which may narrow the gap.", "The cell holds a single Cr atom, so it shows an isolated impurity and no clusters.", "The distances are means over each shared site's 6 nearest atoms."], "values": {"band_gap_eV": 0.93, "mixing_energy_meV_per_atom": 3.5, "interaction_parameter_eV_per_shared_site": 0.222, "formation_energy_eV_per_atom": -0.271, "net_spin_moment_μB_per_atom": 0.05, "mean_sizes_of_spin_moments_in_atomic_spheres_μB": {"Cr": 3.22}, "density_g_per_cm3": 7.54, "volume_Å3_per_atom": 34.7, "volume_above_vegards_law_percent": 0.3, "mean_nearest_neighbour_distances_Å": {"Bi–Te": 3.16, "Cr–Te": 2.83}}, "structure": {"cell": {"a": 4.377, "c": 31.378}, "sites": [[{"Bi": 0.958, "Cr": 0.042}, "6c", 0, 0, 0.398], ["Te", "3a", 0, 0, 0], ["Te", "6c", 0, 0, 0.2146]], "relaxed_in": "r²SCAN+rVV10", "starting_structure": "one between the relaxed Bi2Te3 and Cr2Te3, both begun in the structure of Bi2Te3, which is a measured one from the Crystallography Open Database"}, "ground_state": {"method": "r²SCAN+rVV10", "program": "dft", "energy_above_hull_meV_per_atom": 4}, "notes_on_the_results": {"notes": ["The cell's spins were started in the ferromagnetic order that was found for Cr2Te3. No other start was tried, so a lower state may exist, and a real alloy's spins may be disordered. The mixing energy is taken from each end member's own lowest state, which for Bi2Te3 has no moments.", "One atom has most of the cell's spin, so the net moment is an isolated impurity's, and tells of no order.", "The structure is the supercell's average, in Bi2Te3's symmetry, and the atoms lie up to 0.40 Å from its sites. A learned potential took the relaxation's first steps, and DFT finished it.", "The formation energy is relative to rhombohedral Bi, antiferromagnetic bcc Cr and trigonal Te."]}, "run_times": {"this_property": ["r²SCAN+rVV10 single point, 3 runs (5 atoms): from 4 s (100 k-points) to 9 s (64 k-points, spin-polarised) on 4 vCPUs, summing to 18 s.", "r²SCAN+rVV10 relaxation, 4 runs (5 atoms): from 3 s (64 k-points, 2 steps) to 19 s (338 k-points, 6 steps) on 4 vCPUs, summing to 34 s.", "r²SCAN+rVV10 single point with band energies, 2 runs (5 atoms, 144 k-points): 6 s (bands at 23 k-points) and 8 s (bands at 94 k-points) on 4 vCPUs (AMD EPYC).", "r²SCAN+rVV10+SOC single point with band energies (5 atoms, 100 k-points, bands at 6 k-points): 7 s on 4 vCPUs (AMD EPYC).", "r²SCAN+rVV10+SOC single point with band energies (5 atoms, 100 k-points, with a search for the band edges over many further k-points): 13 s on 16 vCPUs (AMD EPYC).", "The learned potential PET-OMat, first guess at the structure, which DFT may not use (5 atoms): 7 s on 4 vCPUs (Intel Xeon).", "r²SCAN+rVV10 single point, 11 runs (spin-polarised): from 10 s (5 atoms, 338 k-points, light settings) to 20 s (5 atoms, 392 k-points, light settings) on 4 vCPUs (Intel Xeon), summing to 2.5 min.", "r²SCAN+rVV10 single point, 9 runs (spin-polarised): from 8 s (10 atoms, 196 k-points, light settings) to 8.9 min (60 atoms, 48 k-points) on 16 vCPUs (Intel Xeon), summing to 12 min.", "r²SCAN+rVV10 relaxation, 4 runs (spin-polarised): from 8 s (5 atoms, 432 k-points, 7 steps) to 17 min (60 atoms, 3×3×3 k-mesh, 7 steps) on 16 vCPUs, summing to 18 min.", "r²SCAN+rVV10 relaxation, 2 runs (5 atoms, spin-polarised): 15 s (100 k-points, 6 steps) and 15 s (121 k-points, 3 steps) on 4 vCPUs (Intel Xeon).", "r²SCAN+rVV10 single point with band energies, 6 runs (spin-polarised): from 10 s (5 atoms, 784 k-points, bands at 8 k-points) to 34 min (60 atoms, 48 k-points, bands at 59 k-points) on 16 vCPUs (Intel Xeon), summing to 73 min.", "The learned potential PET-OMat, relaxations of the shaken end members, with the choice of their supercell (60 atoms): 16 s on 4 vCPUs (Intel Xeon).", "icet and the learned potential PET-OMat, search for a special quasirandom structure, and its relaxation to start DFT from (60 atoms): 24 s on 4 vCPUs (Intel Xeon).", "HSE06 single point with band energies, 2 runs (60 atoms, 4 k-points, bands at 3 k-points, spin-polarised): 16 to 17 min each on 32 vCPUs (Intel Xeon).", "PBEsol+U single point, 6 runs (60 atoms, 2 k-points, spin-polarised): 23 to 49 s each on 16 vCPUs (Intel Xeon), summing to 3.7 min.", "PBEsol+U search for the lowest filling of the orbitals (60 atoms, 2 k-points, spin-polarised, light settings): 27 min on 16 vCPUs (Intel Xeon).", "Together these used 54 vCPU-hours.", "Of these, the runs added for a random alloy's supercell (methods run: r²SCAN+rVV10, a learned potential, HSE06, PBEsol+U) used 54 vCPU-hours.", "A calculation may also rest on runs that weren't added for it.", "Its runs, timed or not, include those on its pure end members."]}}